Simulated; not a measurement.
{"formula": "Bi3GaO6", "space_group": "Cmc2_1", "property": "Seebeck coefficient against doping and temperature", "of": {"carriers": "electrons"}, "method": {"name": "Boltzmann equation at a constant relaxation time, on HSE06's bands with spin–orbit coupling, as our own script fitted them to its levels and r²SCAN's", "program": "The DFT code and BoltzTraP2 26.3.1", "known_error": "In our only tests with gaps over 1 eV in r²SCAN, on three oxides and TiCoSb, whose gaps reach 2.2 eV, it fell short of all 14 measured coefficients, typically by a third."}, "notes": ["BoltzTraP2 interpolated the bands from 192 k-points that symmetry leaves distinct, and misses further points near the edges by about 2 meV.", "Each mass is that of one parabolic band with as many electrons and the same conductivity or Seebeck coefficient.", "The values without an axis are for grains of all orientations side by side.", "While one sign of carrier conducts, the coefficient depends on how the relaxation time changes with energy, and not on its length. The second set of values has scattering in proportion to the density of states, which in doped crystals missed measurements by more, nearly always falling short, and sometimes had the wrong sign.", "The highest power factor is sought among the dopings of 10¹⁷ to 10²¹ per cm³ that give the coefficient the carriers' own sign, and leave the Fermi level within 0.5 eV of the gap.", "Doping only moves the Fermi level in the static crystal's bands, which is crude at 10²¹ per cm³. Phonon drag and polarons are left out, and whether the crystal can be so doped or so heated isn't calculated.", "The remaining notes are on the crystal's structure and ground state.", "With spin–orbit coupling a gap in r²SCAN is usually too narrow, so it needn't be nearer the real one than the gap without."], "values": {"net_doping_per_cm3": [1e+18, 1e+19, 1e+20, 1e+21], "seebeck_coefficient_microvolt_per_K": {"300 K": [-521, -326, -151, -44], "600 K": [-626, -429, -238, -80], "900 K": [-680, -482, -287, -110]}, "seebeck_coefficient_with_scattering_by_density_of_states_microvolt_per_K": {"300 K": [-454, -259, -84, -32], "600 K": [-553, -355, -167, -50], "900 K": [-615, -418, -225, -74]}, "seebeck_coefficient_by_axis_microvolt_per_K": {"a": {"300 K": [-511, -315, -136, -24], "600 K": [-604, -406, -215, -62], "900 K": [-660, -462, -267, -102]}, "b": {"300 K": [-533, -337, -164, -50], "600 K": [-639, -441, -250, -77], "900 K": [-684, -486, -289, -99]}, "c": {"300 K": [-544, -349, -180, -64], "600 K": [-668, -471, -280, -111], "900 K": [-719, -521, -325, -135]}}, "conductivity_over_relaxation_time_1e18_per_ohm_m_s": {"300 K": [0.026, 0.26, 2.3, 14], "600 K": [0.019, 0.19, 1.8, 12], "900 K": [0.015, 0.15, 1.5, 11]}, "conductivity_over_relaxation_time_by_axis_1e18_per_ohm_m_s": {"a": {"300 K": [0.046, 0.45, 3.9, 15], "600 K": [0.03, 0.29, 2.7, 14], "900 K": [0.021, 0.21, 2.0, 13]}, "b": {"300 K": [0.022, 0.22, 2.1, 15], "600 K": [0.018, 0.18, 1.7, 13], "900 K": [0.015, 0.15, 1.5, 11]}, "c": {"300 K": [0.011, 0.11, 1.0, 10], "600 K": [0.01, 0.1, 1.0, 10], "900 K": [0.01, 0.1, 1.0, 9.7]}}, "fermi_level_above_the_conduction_band_bottom_eV": {"300 K": [-0.09, -0.03, 0.05, 0.19], "600 K": [-0.25, -0.13, 0.0, 0.18], "900 K": [-0.44, -0.26, -0.07, 0.16]}, "conductivity_mass_in_electron_masses": {"300 K": [1.1, 1.1, 1.2, 2.1], "600 K": [1.5, 1.5, 1.6, 2.3], "900 K": [1.8, 1.8, 1.9, 2.5]}, "seebeck_mass_in_electron_masses": {"300 K": [1.2, 1.2, 1.3, 1.5], "600 K": [1.4, 1.4, 1.4, 1.4], "900 K": [1.4, 1.4, 1.4, 1.4]}, "highest_power_factor_over_relaxation_time_1e10_W_per_m_K2_s": {"300 K": 5.4, "600 K": 12, "900 K": 17}, "doping_at_that_power_factor_per_cm3": {"300 K": 1e+20, "600 K": 3e+20, "900 K": 4e+20}, "seebeck_coefficient_at_that_power_factor_microvolt_per_K": {"300 K": -128, "600 K": -162, "900 K": -174}, "gap_of_these_bands_eV": 3.01}, "structure": {"cell": {"a": 9.516, "b": 11.87, "c": 5.447}, "sites": [["Bi", "4a", 0, 0.1005, 0], ["Bi", "8b", 0.1917, 0.3828, -0.0135], ["Ga", "4a", 0, 0.3047, 0.5409], ["O", "4a", 0, 0.276, 0.2131], ["O", "4a", 0, 0.4395, 0.7151], ["O", "8b", 0.1494, 0.0334, 0.2598], ["O", "8b", 0.1634, 0.2492, 0.6943]], "relaxed_in": "r²SCAN", "starting_structure": "a calculated one from the Alexandria database"}, "ground_state": {"method": "r²SCAN", "program": "dft", "energy_above_hull_meV_per_atom": 58, "magnetic_order": "none"}, "notes_on_the_results": {"notes": ["The bands are r²SCAN's, corrected by a fit to HSE06's own levels at 38 k-points. Near the edges the fit misses a point that is left out of it by about 6 meV, on average.", "The bands have a gap of 3.01 eV, against a gap of 2.39 eV in r²SCAN with spin–orbit coupling.", "Within 0.3 eV of their bottom, the conduction bands have minima at a point near k = (0, 0.42, 0) (2 valleys, in one spin–orbit branch). Here k is in the reciprocal axes of the conventional cell. Valleys with a barrier of under 15 meV between them count as one. Where the coupling parts the spins, a valley that is named for a point may lie beside it.", "The remaining notes are on the crystal's structure and ground state.", "Without spin–orbit coupling, a wide gap in r²SCAN of an oxide of Bi is typically within about 10% of the measured edge of absorption."]}, "run_times": {"this_property": ["r²SCAN+SOC single point with band energies, 6 runs (20 atoms, 32 k-points): from 17 s (bands at 4 k-points) to 82 s (bands at 72 k-points) on 16 vCPUs (AMD EPYC), summing to 4.9 min.", "Gaussian-process model of a hybrid's correction to the bands, 3 runs: 2 to 3 s each on 4 vCPUs (AMD EPYC), summing to 8 s.", "HSE06+SOC single point with band energies, 5 runs (20 atoms, 3×3×3 k-mesh, bands at 6 k-points, light settings): 2.0 to 2.9 min each on 32 vCPUs (AMD EPYC), summing to 12 min.", "BoltzTraP2, band interpolation and Boltzmann transport (20 atoms, 22 bands, 192 irreducible k-points): 6 s on 4 vCPUs (AMD EPYC).", "BoltzTraP2, band interpolation and search for valleys (20 atoms, 22 bands, 192 irreducible k-points): 3 s on 4 vCPUs (AMD EPYC).", "Together these used 7.7 vCPU-hours."]}}